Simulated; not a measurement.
{"formula": "Na3Y(BO3)2", "space_group": "P2_1/c", "property": "band gap under pressure", "method": {"name": "r²SCAN, from cells of slightly less and more volume with the shape and atoms relaxed, at 0 K", "program": "dft", "known_error": "In our tests of r²SCAN on nine mostly stiff crystals without moments, the gap's dE/d ln V was on average 1.0 eV from the measured one and its dE/dP 7 meV per GPa, though a soft crystal's error per GPa can be many times that."}, "notes": ["The remaining notes are on the crystal's structure and ground state.", "The gap in r²SCAN is typically 20 to 30% too narrow, by our tests."], "structure": {"cell": {"a": 6.47, "b": 8.485, "c": 11.991, "beta": 118.19}, "sites": [["Na", "4e", 0.0595, 0.203, 0.0699], ["Na", "4e", 0.3297, 0.5559, 0.1134], ["Na", "4e", 0.3987, 0.7001, 0.383], ["Y", "4e", 0.0958, 0.1274, 0.8279], ["B", "4e", 0.1703, 0.0574, 0.3797], ["B", "4e", 0.3626, 0.5882, 0.6241], ["O", "4e", 0.0789, 0.1159, 0.2561], ["O", "4e", 0.1426, 0.5999, 0.8936], ["O", "4e", 0.2358, 0.6914, 0.6577], ["O", "4e", 0.2529, 0.5082, 0.5102], ["O", "4e", 0.2697, 0.1637, 0.4768], ["O", "4e", 0.401, 0.064, 0.7972]], "relaxed_in": "r²SCAN", "starting_structure": "a measured one from the Crystallography Open Database"}, "values": {"gap_slope_with_pressure_meV_per_GPa": 116, "gap_slope_with_log_volume_eV": -7.08, "least_direct_gap_slope_with_log_volume_eV": -7.08, "hydrostatic_bulk_modulus_GPa": 60.9}, "ground_state": {"method": "r²SCAN", "program": "dft", "energy_above_hull_meV_per_atom": 0, "band_gap_eV": 4.47, "magnetic_order": "none"}, "notes_on_the_results": {"notes": ["With 2% less and more volume (steps of 0.02 in ln V), and the shape and atoms relaxed, the pressure changes by +1.25 and −1.19 GPa, which is a bulk modulus of 60.9 GPa. Each 1% of volume changes a by 0.53%, b by 0.26% and c by 0.34%, and the angles too.", "The r²SCAN gap changes by +146 meV when squeezed and by −138 meV when stretched, so dE/d ln V is −7.08 eV and dE/dP is 116.2 meV per GPa.", "The gap stays direct, so the least direct gap has nearly the same slope."]}, "run_times": {"this_property": ["r²SCAN relaxation in a fixed cell, 7 runs (48 atoms, 72 k-points): from 23 s (3 steps) to 2.3 min (5 steps) on 16 vCPUs, summing to 7.0 min.", "r²SCAN single point with band energies, 3 runs (48 atoms, 24 k-points, bands at 47 k-points): 17 to 23 s each on 16 vCPUs, summing to 61 s.", "Together these used 2.1 vCPU-hours."]}}